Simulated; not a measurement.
{"formula": "FrAuO2", "space_group": "Cmcm", "property": "band gap", "method": {"name": "HSE06, without phonons or spin–orbit coupling, but for the values that name the coupling", "program": "dft", "known_error": "In our one test on a compound with trivalent Cu, Ag or Au, the mixed-valent AgO, HSE06's gap was a few tenths of an eV narrower than the measured one, though it often overstates other metals' gaps between d levels."}, "notes": ["If this gap lies between the filled and the empty d levels of Au, excitations within that shell can absorb light far below it.", "HSE06's band edges were sought on its k-mesh, at points where the ground state's bands lie at or near their edges, and where its own levels pointed to a narrower gap. So a place that symmetry doesn't fix is usually taken from those bands, and is only rough.", "The change that spin–orbit coupling makes to the gap is from HSE06 made self-consistent with it.", "Coordinates of k are in the reciprocal axes of the conventional cell.", "The remaining notes are on the crystal's structure and ground state.", "Nearly all the compounds of Fr from which the hull is built are copies of like elements' compounds, so a missing competing phase is likelier than usual."], "values": {"band_gap_eV": 3.29, "gap_type": "indirect", "valence_top_at": "near k = (0.48, 0, 0)", "conduction_bottom_at": "near k = (0, 1, 0.44)", "least_direct_gap_eV": 3.65, "least_direct_gap_at": "near k = (0.44, 0, 0)", "band_gap_with_spin_orbit_eV": 3.32, "least_direct_gap_with_spin_orbit_eV": 3.67}, "structure": {"cell": {"a": 5.185, "b": 12.739, "c": 6.046}, "sites": [["Fr", "4c", 0, 0.1927, 0.25], ["Au", "4c", 0, 0.4977, 0.25], ["O", "8f", 0, 0.3964, 0.5043]], "relaxed_in": "r²SCAN+rVV10", "starting_structure": "a guess, made by putting other elements into another crystal's structure, with its cell estimated from like compounds, by learned potentials and a fit to DFT's volumes"}, "ground_state": {"method": "r²SCAN+rVV10", "program": "dft", "energy_above_hull_meV_per_atom": 0, "band_gap_eV": 1.96, "band_gap_with_spin_orbit_eV": 1.98, "magnetic_order": "none"}, "notes_on_the_results": {"notes": ["In hindsight, the test on AgO probably shows no error of HSE06's."]}, "run_times": {"this_property": ["HSE06 single point with band energies, 2 runs (8 atoms): 18 s (48 k-points, bands at 4 k-points) and 20 s (36 k-points, bands at 3 k-points) on 16 vCPUs (Intel Xeon).", "HSE06+SOC single point with band energies (8 atoms, 36 k-points, bands at 3 k-points): 7.1 min on 32 vCPUs (Intel Xeon).", "Together these used 3.9 vCPU-hours."]}}